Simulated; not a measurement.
{"formula": "Fe2WO6", "space_group": "Pnnm", "property": "Bader charges", "method": {"name": "r²SCAN+U (U = 2.5 eV on Fe and 3 eV on W), with Bader's analysis of the density", "program": "our DFT code", "known_error": "In our tests on over 100 crystals, our DFT code's and VASP's mean charges of an element differed by 0.01 e in the median, and by about 0.3 e at most, in perchlorates, where our DFT code's match a calculation with all the electrons."}, "notes": ["A Bader charge is not an oxidation state: in a salt it's usually smaller, and in an alloy it also counts how the atoms share the space.", "Our own script averages the atoms' charges, and gives any maximum of the density on a bond between two like atoms of a non-metal or metalloid to those atoms.", "The values leave out spin–orbit coupling.", "The remaining notes are on the crystal's structure and ground state.", "In our tests on oxides, the gap in r²SCAN with a U missed measured ones by 0.5 eV on average, and was about as often too wide as too narrow.", "r²SCAN+U can choose the wrong magnetic order, or give one to a crystal that really has none."], "values": {"mean_charges_e": {"Fe": 1.96, "W": 3.22, "O": -1.19}, "mean_basin_volumes_Å3": {"Fe": 7.7, "W": 8.5, "O": 13.0}}, "structure": {"cell": {"a": 4.711, "b": 5.101, "c": 8.497}, "sites": [["Fe", "4e", 0, 0, 0.1923], ["W", "2c", 0, 0.5, 0], ["O", "4g", 0.1972, 0.1796, 0], ["O", "8h", 0.2298, 0.6577, 0.1639]], "relaxed_in": "r²SCAN+U (U = 2.5 eV on Fe and 3 eV on W)", "starting_structure": "a calculated one from the Alexandria database"}, "ground_state": {"method": "r²SCAN+U", "program": "our DFT code", "energy_above_hull_meV_per_atom": 78, "magnetic_order": "antiferromagnetic"}, "notes_on_the_results": {"notes": ["The remaining notes are on the crystal's structure and ground state.", "Another structure of this formula, a measured one (COD 2310464) in space group Pbcn, lies 68 meV per atom below the crystal."]}, "run_times": {"this_property": ["Our DFT code, r²SCAN+U single point with Bader charges (18 atoms, 180 k-points, spin-polarised): 35 s on 16 vCPUs (AMD EPYC)."]}}